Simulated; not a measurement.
{"formula": "Ba2Cu2ThTe5", "space_group": "C2/m", "property": "refractive index and optical absorption", "method": {"name": "r²SCAN+rVV10 by independent particles, moved to HSE06's gap, without excitons, local fields, phonons or spin–orbit coupling", "program": "dft", "known_error": "In our tests on 54 crystals with direct gaps over 1.2 eV, it missed the refractive index measured below the gap by 3% on average, while Abbe numbers were about a quarter too high, and absorption near the edge was often only half the measured."}, "notes": ["If p, d or f levels of Te form a band edge, spin–orbit coupling mixes them, which can brighten a weak or forbidden transition, though not one that parity forbids, and can shrink the spread between polarisations.", "The onsets share the error of HSE06's gap. In our tests on 80 compounds of Cu or Ag, HSE06 missed the measured gap by 0.35 eV on average, and was usually too narrow.", "Coordinates of k are in the reciprocal axes of the conventional cell.", "The remaining notes are on the crystal's structure and ground state.", "r²SCAN+rVV10 puts Cu's and Ag's filled d levels too high, so such a compound's gap is typically 0.6 to 1.1 eV too narrow, and can close.", "With spin–orbit coupling a gap in r²SCAN+rVV10 is usually too narrow, so it needn't be nearer the real one than the gap without."], "caution": "Some of these results are doubtful; see the notes after them.", "values": {"refractive_index_at_long_wavelengths": 2.96, "electronic_permittivity": 8.76, "refractive_index_at_589_nm": 3.49, "refractive_index_at_589_nm_by_polarisation": {"nearly perpendicular to the bc plane": 3.22, "along b": 3.55, "at 9° from c": 3.69}, "birefringence_at_long_wavelengths": 0.177, "birefringence_at_589_nm": 0.47, "abbe_number": null, "onset_of_direct_absorption_at_1_per_μm_eV": 1.03, "onset_above_band_gap_eV": 0.32, "onset_of_direct_absorption_at_10_per_μm_eV": 2.4, "direct_absorption_at_589_nm_per_μm": 4.0, "efficiency_of_an_ideal_solar_cell_0.5_μm_thick_by_direct_absorption_percent": 16.9}, "structure": {"cell": {"a": 15.006, "b": 4.496, "c": 10.364, "beta": 115.52}, "sites": [["Ba", "4i", 0.1752, 0, 0.6955], ["Cu", "4i", 0.4508, 0, 0.7168], ["Th", "2a", 0, 0, 0], ["Te", "2d", 0, 0.5, 0.5], ["Te", "4i", 0.1501, 0, 0.3196], ["Te", "4i", 0.3764, 0, 0.0636]], "relaxed_in": "r²SCAN+rVV10", "starting_structure": "a calculated one, made by putting other elements into a structure from the Materials Project or the Crystallography Open Database and relaxing it with the learned potential PET-OMat"}, "ground_state": {"method": "r²SCAN+rVV10", "program": "dft", "energy_above_hull_meV_per_atom": 0, "magnetic_order": "none"}, "notes_on_the_results": {"notes": ["Every transition is moved up by 0.30 eV, which makes the least direct gap 0.89 eV, as in HSE06. The band gap in HSE06 is 0.71 eV, and without phonons nothing is absorbed between the two.", "The transition across r²SCAN+rVV10's least direct gap, at the zone-boundary point k = (1, 0, 0), is weak: its Kane energy 2|p|²/m is 0.42 eV, as a mean over polarisations. The first transition at that point whose mean Kane energy is 1 eV or more lies 1.78 eV higher.", "Some polarisation reaches 1 per μm at 0.90 eV, and at 1.38 eV all of them do, a spread of 0.48 eV. The first polarisation lies at 29° from c and the last along b, 90° apart.", "Up to 8 eV, the mean ε₂, smoothed by 0.1 eV, has peaks of 0.79 at 1.5 eV, 10 at 3.2 eV and 11 at 5.3 eV.", "Light of 589 nm lies above the direct gap, so the index there is the real part of a complex one, which we haven't tested and which can change fast with the wavelength. The mean index rises by 0.3901 from 656 to 486 nm, for an Abbe number of 6.4, which doesn't count, since the crystal absorbs at or near those wavelengths.", "Sunlight (AM1.5G) offers 60.1 mA/cm² above the band gap of 0.71 eV, of which a film 500 nm thick on a mirror, with no reflection at its front, absorbs 43.1 by direct transitions. With only the radiative loss of a perfect absorber with that gap, a film's efficiency would be 16.9%.", "Spin–orbit coupling, which is left out, narrows the least direct gap by 0.07 eV, and may move the onsets by as much."]}, "run_times": {"this_property": ["HSE06 single point with band energies (10 atoms, 54 k-points, bands at 3 k-points): 43 s on 16 vCPUs (Intel Xeon).", "HSE06 single point (10 atoms, 54 k-points): 16 s on 16 vCPUs (AMD EPYC).", "r²SCAN+rVV10 single point with independent-particle optics (10 atoms, 108 k-points, 153 bands, k·p interpolation between the k-points): 2.6 min on 4 vCPUs (Intel Xeon).", "r²SCAN+rVV10 single point with independent-particle optics (10 atoms, 108 k-points, 1 k-point for the optics, 39 empty bands): 79 s on 4 vCPUs (Intel Xeon).", "Together these used 31 vCPU-minutes."]}}